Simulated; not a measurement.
{"pair": "Ar–Br", "atomic_numbers": [18, 35], "series": ["Short-range repulsion between Ar and another atom", "Short-range repulsion between Br and another atom"], "about": "The energy of two neutral atoms as they're pushed together, over that of the separate atoms in the same method. It sets how an ion scatters and slows in plasma etching, sputtering and implantation. Each value is that of the lowest electronic state found with the nuclei at rest. A real collision can be too fast to stay in that state, and can eject electrons, and in a solid the neighbours change the last few eV.", "method": "All-electron calculations in PySCF, spin-unrestricted, with scalar relativity (spin-free X2C), Gaussian nuclei, density fitting and no spin–orbit coupling. The basis is Dyall's uncontracted all-electron triple-zeta one, to which we added even-tempered diffuse functions, and d and f functions in its gaps. It has no counterpoise correction. Of the functionals, r²SCAN is the main one, and only ωB97M-V has a term for dispersion.", "search": "At each distance r²SCAN searched the spins and the numbers of filled σ, π, δ and φ orbitals, in the like double-zeta basis, with real orbitals and the symmetry C2v. It moved one electron at a time, tried the neighbouring distances' configurations and orbitals, and tried opposite spins on the two atoms. The other methods ranked up to twelve of its configurations within 2 eV of its lowest, in that basis. Its own lowest few and each of theirs were then run in the triple-zeta basis, where each method gives its lowest. They all start from r²SCAN's orbitals, so they can miss a state that it puts higher or lacks, as where Hartree–Fock would part the two spins further, or slide into another of the same symmetry. No solution's stability was tested, so one may be a saddle point, and too high. For each free atom, up to eight within 2 eV were run in every method. A d-block atom was also run from every high-spin filling of its s and d orbitals, and of their hybrids. Under about 100 eV, Hartree–Fock then made a like search of its own for the pair, and gives the lower of its two results. MP2 and CCSD(T) weren't run on that search's states.", "correlated_methods": "CCSD(T) is unrestricted MP2 in the triple-zeta basis, plus the difference between CCSD(T) and MP2 in the double-zeta one, without its highest empty orbitals. For the pair it's the lowest over the configurations that are lowest in r²SCAN, ωB97M-V or MP2. A run with an amplitude over 0.6 has broken down, and isn't counted, for the pair or for an atom. CCSD(T) also needs the same Hartree–Fock determinant in both bases. So under 100 eV it isn't given where a jump in the difference between their MP2 correlation energies suggests otherwise, as at about 0.2% of points. MP2 and CCSD(T) correlate the outer 25 of the 53 electrons, and are given only at distances where a gap still lies between those and the rest. In MP2 tests of four heavy pairs that freeze shallow shells, that raised the repulsion by up to 4% at 20 to 110 eV, and by up to 16% at a few eV.", "formulas": "ZBL, Kr–C and Molière aren't calculations of this pair. They're the general screened Coulomb formulas that simulators of sputtering and implantation use, with the last two on Firsov's screening length, as in SDTrimSP's manual (Mutzke et al., report IPP 2019-02).", "numerical_checks": "A sample of 89 pairs was searched again, about twice as widely. Atoms with open d shells are the hardest to search, and there is one such atom in 39 of those pairs, and two in 14. Of the sample's 1845 distances, the second search was over 0.05 eV lower at 5 (at worst by 0.08 eV, for Mg–La at 2.2 Å, or 4% of its energy of 2.11 eV), and the first at 4 (at worst by 0.12 eV, for Br–Zr at 2 Å, or 7.1% of its energy of -1.67 eV). At 24 test geometries of 12 pairs, a much finer grid, exact integrals on the same density, and dropping fewer nearly dependent functions each moved r²SCAN's repulsion by at most 0.004 eV, and at most 0.7%.", "lab_check": "This sort of pair hasn't been checked against measurements, which we have only for pairs of noble gases. Pairs of noble gases missed our check against 26 curves of 14 pairs, which were fitted to the scattering of fast beams between 1954 and 1974, and mostly come from one review (Leonas, Sov. Phys. Usp. 15, 266 (1973)). At the middles of those curves, from 0.4 to 78 eV, r²SCAN's closest approach is off by a mean 5.4% (the mark was 5%, the signed mean is +3.7% and the worst 13%), CCSD(T)'s by 5.4% and the ZBL formula's by 9.7%. In its changes between pairs, of a mean 0.61 Å, r²SCAN is off by 21% (the mark was a third), with the right sign in 219 of the 222 over 0.1 Å.", "free_atoms_in_r²SCAN": {"Ar": {"spin": 0, "highest_filled_level_eV": -10.71}, "Br": {"spin": 1, "highest_filled_level_eV": -7.75}}, "energies_eV": [{"distance_Å": 0.2, "r²SCAN": 11555.3, "LDA": 11532.6, "PBE0": 11551.2, "ωB97M-V": 11556.9, "Hartree–Fock": 11571.2, "ZBL": 11331.2, "Kr–C": 11295.8, "Molière": 10963.3}, {"distance_Å": 0.25, "r²SCAN": 7068.7, "LDA": 7051.4, "PBE0": 7065.7, "ωB97M-V": 7070.3, "Hartree–Fock": 7079.3, "ZBL": 6996.8, "Kr–C": 7048.1, "Molière": 6984.1}, {"distance_Å": 0.3, "r²SCAN": 4597.1, "LDA": 4582.9, "PBE0": 4594.7, "ωB97M-V": 4598.6, "Hartree–Fock": 4605.6, "ZBL": 4572.1, "Kr–C": 4653.3, "Molière": 4750.9}, {"distance_Å": 0.35, "r²SCAN": 3164.1, "LDA": 3151.7, "PBE0": 3162.1, "ωB97M-V": 3165.6, "Hartree–Fock": 3172.0, "ZBL": 3116.0, "Kr–C": 3197.6, "Molière": 3383.3}, {"distance_Å": 0.4, "r²SCAN": 2282.1, "LDA": 2270.9, "PBE0": 2280.6, "ωB97M-V": 2283.6, "Hartree–Fock": 2290.9, "MP2": 2287.9, "CCSD(T)": 2288.5, "ZBL": 2194.5, "Kr–C": 2264.9, "Molière": 2489.5}, {"distance_Å": 0.45, "r²SCAN": 1672.0, "LDA": 1661.9, "PBE0": 1671.0, "ωB97M-V": 1673.4, "Hartree–Fock": 1681.6, "MP2": 1677.5, "CCSD(T)": 1678.3, "ZBL": 1587.0, "Kr–C": 1643.5, "Molière": 1876.0}, {"distance_Å": 0.5, "r²SCAN": 1214.4, "LDA": 1206.8, "PBE0": 1213.5, "ωB97M-V": 1215.7, "Hartree–Fock": 1219.8, "MP2": 1216.9, "CCSD(T)": 1217.5, "ZBL": 1172.9, "Kr–C": 1216.7, "Molière": 1439.0}, {"distance_Å": 0.6, "r²SCAN": 681.5, "LDA": 676.2, "PBE0": 681.3, "ωB97M-V": 683.0, "Hartree–Fock": 686.0, "MP2": 682.9, "CCSD(T)": 683.5, "ZBL": 674.4, "Kr–C": 699.8, "Molière": 879.0}, {"distance_Å": 0.7, "r²SCAN": 420.2, "LDA": 415.9, "PBE0": 420.2, "ωB97M-V": 421.6, "Hartree–Fock": 424.6, "MP2": 421.2, "CCSD(T)": 421.8, "ZBL": 408.5, "Kr–C": 423.5, "Molière": 555.7}, {"distance_Å": 0.8, "r²SCAN": 275.5, "LDA": 271.8, "PBE0": 275.6, "ωB97M-V": 276.7, "Hartree–Fock": 280.4, "MP2": 276.3, "CCSD(T)": 277.0, "ZBL": 257.1, "Kr–C": 266.4, "Molière": 359.4}, {"distance_Å": 0.9, "r²SCAN": 185.0, "LDA": 181.7, "PBE0": 185.0, "ωB97M-V": 186.1, "Hartree–Fock": 189.8, "MP2": 185.6, "CCSD(T)": 186.4, "ZBL": 166.8, "Kr–C": 172.6, "Molière": 236.4}, {"distance_Å": 1.0, "r²SCAN": 124.4, "LDA": 121.4, "PBE0": 124.3, "ωB97M-V": 125.3, "Hartree–Fock": 128.6, "MP2": 124.8, "CCSD(T)": 125.5, "ZBL": 110.8, "Kr–C": 114.4, "Molière": 157.5}, {"distance_Å": 1.1, "r²SCAN": 82.92, "LDA": 80.23, "PBE0": 82.77, "ωB97M-V": 83.61, "Hartree–Fock": 86.18, "MP2": 83.02, "CCSD(T)": 83.59, "ZBL": 75.15, "Kr–C": 77.25, "Molière": 106.1}, {"distance_Å": 1.2, "r²SCAN": 55.34, "LDA": 53.05, "PBE0": 55.21, "ωB97M-V": 55.94, "Hartree–Fock": 58.07, "MP2": 55.43, "CCSD(T)": 55.91, "ZBL": 51.88, "Kr–C": 52.87, "Molière": 71.99}, {"distance_Å": 1.3, "r²SCAN": 37.51, "LDA": 35.54, "PBE0": 37.38, "ωB97M-V": 38.01, "Hartree–Fock": 39.78, "MP2": 37.59, "CCSD(T)": 37.99, "ZBL": 36.39, "Kr–C": 36.59, "Molière": 49.21}, {"distance_Å": 1.4, "r²SCAN": 26.1, "LDA": 24.38, "PBE0": 25.97, "ωB97M-V": 26.51, "Hartree–Fock": 27.98, "MP2": 26.16, "CCSD(T)": 26.49, "ZBL": 25.91, "Kr–C": 25.54, "Molière": 33.84}, {"distance_Å": 1.5, "r²SCAN": 18.69, "LDA": 17.19, "PBE0": 18.58, "ωB97M-V": 19.09, "Hartree–Fock": 20.39, "MP2": 18.82, "CCSD(T)": 19.09, "ZBL": 18.69, "Kr–C": 17.96, "Molière": 23.39}, {"distance_Å": 1.6, "r²SCAN": 13.3, "LDA": 12.04, "PBE0": 13.27, "ωB97M-V": 13.75, "Hartree–Fock": 15.28, "MP2": 13.57, "CCSD(T)": 13.87, "ZBL": 13.65, "Kr–C": 12.71, "Molière": 16.24}, {"distance_Å": 1.8, "r²SCAN": 6.673, "LDA": 5.686, "PBE0": 6.648, "ωB97M-V": 6.979, "Hartree–Fock": 8.201, "MP2": 6.89, "CCSD(T)": 7.095, "ZBL": 7.536, "Kr–C": 6.447, "Molière": 7.916}, {"distance_Å": 2.0, "r²SCAN": 3.241, "LDA": 2.472, "PBE0": 3.237, "ωB97M-V": 3.454, "Hartree–Fock": 4.386, "MP2": 3.421, "CCSD(T)": 3.553, "ZBL": 4.324, "Kr–C": 3.319, "Molière": 3.907}, {"distance_Å": 2.2, "r²SCAN": 1.5, "LDA": 0.907, "PBE0": 1.519, "ωB97M-V": 1.652, "Hartree–Fock": 2.347, "MP2": 1.655, "CCSD(T)": 1.736, "ZBL": 2.561, "Kr–C": 1.727, "Molière": 1.948}, {"distance_Å": 2.4, "r²SCAN": 0.649, "LDA": 0.2, "PBE0": 0.683, "ωB97M-V": 0.754, "Hartree–Fock": 1.255, "MP2": 0.775, "CCSD(T)": 0.822, "ZBL": 1.556, "Kr–C": 0.907, "Molière": 0.979}, {"distance_Å": 2.6, "r²SCAN": 0.251, "LDA": -0.078, "PBE0": 0.292, "ωB97M-V": 0.318, "Hartree–Fock": 0.667, "MP2": 0.342, "CCSD(T)": 0.37, "ZBL": 0.965, "Kr–C": 0.48, "Molière": 0.496}, {"distance_Å": 2.8, "r²SCAN": 0.073, "LDA": -0.159, "PBE0": 0.116, "ωB97M-V": 0.113, "Hartree–Fock": 0.351, "MP2": 0.133, "CCSD(T)": 0.151, "ZBL": 0.608, "Kr–C": 0.255, "Molière": 0.252}, {"distance_Å": 3.0, "r²SCAN": 0.001, "LDA": -0.157, "PBE0": 0.039, "ωB97M-V": 0.022, "Hartree–Fock": 0.183, "MP2": 0.036, "CCSD(T)": 0.047, "ZBL": 0.388, "Kr–C": 0.137, "Molière": 0.129}], "closest_approach": {"about": "The turning point of a head-on collision with that energy in the centre-of-mass frame, by interpolating each method's energies.", "values": [{"energy_eV": 1, "distance_Å": {"r²SCAN": 2.299, "LDA": 2.183, "PBE0": 2.306, "ωB97M-V": 2.33, "Hartree–Fock": 2.472, "MP2": 2.334, "CCSD(T)": 2.348, "ZBL": 2.585, "Kr–C": 2.37, "Molière": 2.394}, "formulas'_errors_in_%_of_r²SCAN's_distance": {"ZBL": 12.4, "Kr–C": 3.1, "Molière": 4.1}, "of_the_methods_but_Hartree–Fock": {"spread_in_%_of_r²SCAN's_distance": 7.2, "against_ZBL": "all stop the atoms closer together"}}, {"energy_eV": 3, "distance_Å": {"r²SCAN": 2.021, "LDA": 1.956, "PBE0": 2.021, "ωB97M-V": 2.039, "Hartree–Fock": 2.121, "MP2": 2.037, "CCSD(T)": 2.048, "ZBL": 2.138, "Kr–C": 2.031, "Molière": 2.076}, "formulas'_errors_in_%_of_r²SCAN's_distance": {"ZBL": 5.8, "Kr–C": 0.5, "Molière": 2.7}, "of_the_methods_but_Hartree–Fock": {"spread_in_%_of_r²SCAN's_distance": 4.6, "against_ZBL": "all stop the atoms closer together"}}, {"energy_eV": 10, "distance_Å": {"r²SCAN": 1.683, "LDA": 1.651, "PBE0": 1.682, "ωB97M-V": 1.694, "Hartree–Fock": 1.737, "MP2": 1.691, "CCSD(T)": 1.698, "ZBL": 1.703, "Kr–C": 1.67, "Molière": 1.735}, "formulas'_errors_in_%_of_r²SCAN's_distance": {"ZBL": 1.2, "Kr–C": -0.8, "Molière": 3.1}, "of_the_methods_but_Hartree–Fock": {"spread_in_%_of_r²SCAN's_distance": 2.8, "against_ZBL": "all stop the atoms closer together"}}, {"energy_eV": 30, "distance_Å": {"r²SCAN": 1.361, "LDA": 1.344, "PBE0": 1.359, "ωB97M-V": 1.365, "Hartree–Fock": 1.379, "MP2": 1.361, "CCSD(T)": 1.364, "ZBL": 1.356, "Kr–C": 1.355, "Molière": 1.432}, "formulas'_errors_in_%_of_r²SCAN's_distance": {"ZBL": -0.3, "Kr–C": -0.4, "Molière": 5.3}, "of_the_methods_but_Hartree–Fock": {"spread_in_%_of_r²SCAN's_distance": 1.5, "against_ZBL": "they disagree on the sign"}}, {"energy_eV": 100, "distance_Å": {"r²SCAN": 1.054, "LDA": 1.047, "PBE0": 1.054, "ωB97M-V": 1.056, "Hartree–Fock": 1.063, "MP2": 1.054, "CCSD(T)": 1.056, "ZBL": 1.026, "Kr–C": 1.034, "Molière": 1.115}, "formulas'_errors_in_%_of_r²SCAN's_distance": {"ZBL": -2.6, "Kr–C": -1.9, "Molière": 5.8}, "of_the_methods_but_Hartree–Fock": {"spread_in_%_of_r²SCAN's_distance": 0.9, "against_ZBL": "all stop the atoms farther apart"}}, {"energy_eV": 300, "distance_Å": {"r²SCAN": 0.779, "LDA": 0.776, "PBE0": 0.779, "ωB97M-V": 0.78, "Hartree–Fock": 0.783, "MP2": 0.78, "CCSD(T)": 0.78, "ZBL": 0.766, "Kr–C": 0.774, "Molière": 0.843}, "formulas'_errors_in_%_of_r²SCAN's_distance": {"ZBL": -1.7, "Kr–C": -0.7, "Molière": 8.1}, "of_the_methods_but_Hartree–Fock": {"spread_in_%_of_r²SCAN's_distance": 0.6, "against_ZBL": "all stop the atoms farther apart"}}, {"energy_eV": 1000, "distance_Å": {"r²SCAN": 0.532, "LDA": 0.531, "PBE0": 0.532, "ωB97M-V": 0.532, "Hartree–Fock": 0.533, "MP2": 0.532, "CCSD(T)": 0.532, "ZBL": 0.528, "Kr–C": 0.534, "Molière": 0.573}, "formulas'_errors_in_%_of_r²SCAN's_distance": {"ZBL": -0.8, "Kr–C": 0.4, "Molière": 7.7}, "of_the_methods_but_Hartree–Fock": {"spread_in_%_of_r²SCAN's_distance": 0.3, "against_ZBL": "all stop the atoms farther apart"}}, {"energy_eV": 3000, "distance_Å": {"r²SCAN": 0.3578, "LDA": 0.3572, "PBE0": 0.3577, "ωB97M-V": 0.3578, "Hartree–Fock": 0.3582, "ZBL": 0.3552, "Kr–C": 0.359, "Molière": 0.3691}, "formulas'_errors_in_%_of_r²SCAN's_distance": {"ZBL": -0.7, "Kr–C": 0.3, "Molière": 3.2}, "of_the_methods_but_Hartree–Fock": {"spread_in_%_of_r²SCAN's_distance": 0.2, "against_ZBL": "all stop the atoms farther apart"}}]}, "momentum_transfer_cross_section": {"about": "The classical scattering integral of 1 − cos θ over the impact area, at that energy in the centre-of-mass frame, by our own quadrature. A calculated curve counts only where it's positive, so the pair's attraction is left out. The nuclear stopping is the energy that the moving atom loses to one at rest, integrated over the impact area, and so is that area times half its loss in a head-on collision. It's for the elements' mean masses, and leaves out electronic stopping.", "values": [{"energy_eV": 100, "area_Å²": {"r²SCAN": 4.09, "LDA": 4.03, "PBE0": 4.08, "ωB97M-V": 4.11, "Hartree–Fock": 4.16, "MP2": 4.09, "CCSD(T)": 4.1, "ZBL": 3.93, "Kr–C": 3.99, "Molière": 4.57}, "formulas'_errors_in_%_of_r²SCAN's_area": {"ZBL": -3.9, "Kr–C": -2.5, "Molière": 11.9}, "nuclear_stopping": {"Ar on Br": {"energy_in_the_laboratory_eV": 150, "eV_Å²": {"r²SCAN": 273.0, "ZBL": 262.0}}, "Br on Ar": {"energy_in_the_laboratory_eV": 300, "eV_Å²": {"r²SCAN": 545.0, "ZBL": 524.0}}}}, {"energy_eV": 300, "area_Å²": {"r²SCAN": 2.39, "LDA": 2.37, "PBE0": 2.39, "ωB97M-V": 2.4, "Hartree–Fock": 2.42, "MP2": 2.39, "CCSD(T)": 2.4, "ZBL": 2.26, "Kr–C": 2.31, "Molière": 2.73}, "formulas'_errors_in_%_of_r²SCAN's_area": {"ZBL": -5.3, "Kr–C": -3.3, "Molière": 14.2}, "nuclear_stopping": {"Ar on Br": {"energy_in_the_laboratory_eV": 450, "eV_Å²": {"r²SCAN": 478.0, "ZBL": 453.0}}, "Br on Ar": {"energy_in_the_laboratory_eV": 900, "eV_Å²": {"r²SCAN": 956.0, "ZBL": 905.0}}}}, {"energy_eV": 1000, "area_Å²": {"r²SCAN": 1.14, "LDA": 1.14, "PBE0": 1.14, "ωB97M-V": 1.14, "Hartree–Fock": 1.15, "MP2": 1.14, "CCSD(T)": 1.14, "ZBL": 1.12, "Kr–C": 1.15, "Molière": 1.35}, "formulas'_errors_in_%_of_r²SCAN's_area": {"ZBL": -1.6, "Kr–C": 0.8, "Molière": 18.5}, "nuclear_stopping": {"Ar on Br": {"energy_in_the_laboratory_eV": 1500, "eV_Å²": {"r²SCAN": 761.0, "ZBL": 749.0}}, "Br on Ar": {"energy_in_the_laboratory_eV": 3000, "eV_Å²": {"r²SCAN": 1520.0, "ZBL": 1500.0}}}}, {"energy_eV": 3000, "area_Å²": {"r²SCAN": 0.551, "LDA": 0.548, "PBE0": 0.55, "ωB97M-V": 0.551, "Hartree–Fock": 0.552, "ZBL": 0.536, "Kr–C": 0.549, "Molière": 0.608}, "formulas'_errors_in_%_of_r²SCAN's_area": {"ZBL": -2.6, "Kr–C": -0.2, "Molière": 10.5}, "nuclear_stopping": {"Ar on Br": {"energy_in_the_laboratory_eV": 4500, "eV_Å²": {"r²SCAN": 1100.0, "ZBL": 1070.0}}, "Br on Ar": {"energy_in_the_laboratory_eV": 9001, "eV_Å²": {"r²SCAN": 2200.0, "ZBL": 2140.0}}}}]}, "electronic_states": {"about": "In r²SCAN. The screening is the energy as a share of the bare nuclei's repulsion. The spin is the excess of electrons with one spin over those with the other, or 2S. Where S² is well over S(S + 1), the determinant mixes several spin states, and its spin needn't be the true ground state's. Other methods' spins are given where their lowest configuration's differs. A dipole is positive if the second atom's end is. The next configuration's energy is over the lowest's, and is given only where one that was run lies within 1 eV. It has to differ in its numbers of σ, π, δ or φ electrons, or of doubly filled orbitals.", "values": [{"distance_Å": 0.2, "screening": 0.255, "electrons": "21 σ, 24 π, 8 δ", "spin": 1, "S²": 0.75, "highest_filled_level_eV": -4.74, "dipole_D": -0.96, "next_configuration_eV": 0.81, "starts_tried": 6}, {"distance_Å": 0.25, "screening": 0.195, "electrons": "22 σ, 24 π, 7 δ", "spin": 1, "S²": 0.75, "highest_filled_level_eV": -5.38, "dipole_D": -1.37, "next_configuration_eV": 0.46, "starts_tried": 7}, {"distance_Å": 0.3, "screening": 0.152, "electrons": "22 σ, 24 π, 7 δ", "spin": 1, "S²": 0.75, "highest_filled_level_eV": -5.47, "dipole_D": -2.77, "starts_tried": 8}, {"distance_Å": 0.35, "screening": 0.122, "electrons": "22 σ, 24 π, 7 δ", "spin": 1, "S²": 0.75, "highest_filled_level_eV": -5.46, "dipole_D": -3.23, "starts_tried": 8}, {"distance_Å": 0.4, "screening": 0.101, "electrons": "22 σ, 24 π, 7 δ", "spin": 1, "S²": 0.75, "highest_filled_level_eV": -4.71, "dipole_D": -3.45, "next_configuration_eV": 0.26, "starts_tried": 13}, {"distance_Å": 0.45, "screening": 0.0829, "electrons": "22 σ, 24 π, 7 δ", "spin": 1, "S²": 0.75, "highest_filled_level_eV": -3.86, "dipole_D": -3.85, "next_configuration_eV": 0.04, "starts_tried": 21}, {"distance_Å": 0.5, "screening": 0.0669, "electrons": "24 σ, 22 π, 7 δ", "spin": 3, "S²": 3.76, "highest_filled_level_eV": -3.5, "dipole_D": 0.23, "next_configuration_eV": 0.34, "starts_tried": 23}, {"distance_Å": 0.6, "screening": 0.0451, "electrons": "24 σ, 22 π, 7 δ", "spin": 3, "S²": 3.76, "highest_filled_level_eV": -3.07, "dipole_D": 0.26, "next_configuration_eV": 0.23, "starts_tried": 26}, {"distance_Å": 0.7, "screening": 0.0324, "electrons": "24 σ, 23 π, 6 δ", "spin": 3, "S²": 3.76, "highest_filled_level_eV": -3.4, "dipole_D": -0.49, "next_configuration_eV": 0.92, "starts_tried": 18}, {"distance_Å": 0.8, "screening": 0.0243, "electrons": "24 σ, 24 π, 5 δ", "spin": 1, "S²": 0.75, "highest_filled_level_eV": -3.8, "dipole_D": -0.98, "next_configuration_eV": 0.86, "starts_tried": 15}, {"distance_Å": 0.9, "screening": 0.0184, "electrons": "24 σ, 24 π, 5 δ", "spin": 1, "S²": 0.75, "highest_filled_level_eV": -2.4, "dipole_D": -1.05, "starts_tried": 10}, {"distance_Å": 1.0, "screening": 0.0137, "electrons": "24 σ, 24 π, 5 δ", "spin": 1, "S²": 0.75, "highest_filled_level_eV": -1.41, "dipole_D": -1.16, "next_configuration_eV": 0.43, "starts_tried": 8}, {"distance_Å": 1.1, "screening": 0.0101, "electrons": "25 σ, 24 π, 4 δ", "spin": 1, "S²": 0.75, "highest_filled_level_eV": -2.39, "dipole_D": 0.16, "next_configuration_eV": 0.55, "starts_tried": 8}, {"distance_Å": 1.2, "screening": 0.00732, "electrons": "25 σ, 24 π, 4 δ", "spin": 1, "S²": 0.75, "highest_filled_level_eV": -2.35, "dipole_D": 0.06, "next_configuration_eV": 0.94, "starts_tried": 8}, {"distance_Å": 1.3, "screening": 0.00538, "electrons": "25 σ, 24 π, 4 δ", "spin": 1, "S²": 0.75, "highest_filled_level_eV": -2.31, "dipole_D": 0.16, "starts_tried": 8}, {"distance_Å": 1.4, "screening": 0.00403, "electrons": "25 σ, 24 π, 4 δ", "spin": 1, "S²": 0.75, "highest_filled_level_eV": -2.29, "dipole_D": 0.52, "starts_tried": 8}, {"distance_Å": 1.5, "screening": 0.00309, "electrons": "25 σ, 24 π, 4 δ", "spin": 1, "S²": 0.75, "highest_filled_level_eV": -2.1, "dipole_D": 1.09, "starts_tried": 8}, {"distance_Å": 1.6, "screening": 0.00235, "electrons": "25 σ, 24 π, 4 δ", "spin": 1, "S²": 0.75, "highest_filled_level_eV": -2.2, "dipole_D": -1.24, "starts_tried": 6}, {"distance_Å": 1.8, "screening": 0.00132, "electrons": "25 σ, 24 π, 4 δ", "spin": 1, "S²": 0.75, "highest_filled_level_eV": -3.49, "dipole_D": -2.27, "starts_tried": 5}, {"distance_Å": 2.0, "screening": 0.000714, "electrons": "25 σ, 24 π, 4 δ", "spin": 1, "S²": 0.75, "highest_filled_level_eV": -5.07, "dipole_D": -2.17, "starts_tried": 6}, {"distance_Å": 2.2, "screening": 0.000364, "electrons": "25 σ, 24 π, 4 δ", "spin": 1, "S²": 0.75, "highest_filled_level_eV": -6.39, "dipole_D": -1.89, "starts_tried": 6}, {"distance_Å": 2.4, "screening": 0.000172, "electrons": "25 σ, 24 π, 4 δ", "spin": 1, "S²": 0.75, "highest_filled_level_eV": -7.24, "dipole_D": -1.55, "starts_tried": 6}, {"distance_Å": 2.6, "screening": 7.2e-05, "electrons": "25 σ, 24 π, 4 δ", "spin": 1, "S²": 0.75, "highest_filled_level_eV": -7.37, "dipole_D": -1.19, "next_configuration_eV": 0.77, "starts_tried": 6}, {"distance_Å": 2.8, "screening": 2.27e-05, "electrons": "25 σ, 24 π, 4 δ", "spin": 1, "S²": 0.75, "highest_filled_level_eV": -7.48, "dipole_D": -0.87, "next_configuration_eV": 0.45, "starts_tried": 6}, {"distance_Å": 3.0, "screening": 3.96e-07, "electrons": "25 σ, 24 π, 4 δ", "spin": 1, "S²": 0.75, "highest_filled_level_eV": -7.57, "dipole_D": -0.61, "next_configuration_eV": 0.25, "starts_tried": 6}]}, "convergence_with_the_basis": [{"distance_Å": 0.35, "r²SCAN_eV": {"double_zeta": 3192.0, "triple_zeta": 3164.1, "quadruple_zeta": 3161.4}, "triple_over_quadruple_in_%": 0.1}, {"distance_Å": 0.8, "r²SCAN_eV": {"double_zeta": 278.7, "triple_zeta": 275.5, "quadruple_zeta": 275.0}, "triple_over_quadruple_in_%": 0.2}, {"distance_Å": 1.4, "r²SCAN_eV": {"double_zeta": 26.64, "triple_zeta": 26.1, "quadruple_zeta": 26.04}, "triple_over_quadruple_in_%": 0.2}, {"distance_Å": 2.0, "r²SCAN_eV": {"double_zeta": 3.306, "triple_zeta": 3.241, "quadruple_zeta": 3.224}, "triple_over_quadruple_in_%": 0.5}], "against_VASP": {"about": "How close VASP's PAW files can come. These are other runs than those above: r²SCAN without spin and with Fermi smearing of 0.3 eV, for the pair and its atoms, so that both codes treat spin and occupations alike. The values are free energies. VASP had its PBE-made files, a cubic box of 11 Å and the stated cutoff. Its error is against PySCF with all electrons, and includes those of its frozen cores, its overlapping spheres, its cutoff and its box, and that of PySCF's basis. The box's reached 3.5% in tests with Cs, at 3 eV. VASP's error is given as a percentage only where the all-electron repulsion is over 3 eV. A null is a run that didn't converge or finish, as VASP's may not where its spheres overlap far.", "values": [{"distance_Å": 0.8, "all_electrons_eV": 275.8, "VASP_eV": {"Ar and Br at 400 eV": 298.5, "Ar_GW and Br_GW at 900 eV": 284.0}, "error_in_%": {"Ar and Br at 400 eV": 8.2, "Ar_GW and Br_GW at 900 eV": 3.0}}, {"distance_Å": 0.9, "all_electrons_eV": 185.2, "VASP_eV": {"Ar and Br at 400 eV": 203.0, "Ar_GW and Br_GW at 900 eV": 193.7}, "error_in_%": {"Ar and Br at 400 eV": 9.6, "Ar_GW and Br_GW at 900 eV": 4.6}}, {"distance_Å": 1.0, "all_electrons_eV": 124.3, "VASP_eV": {"Ar and Br at 400 eV": 133.9, "Ar_GW and Br_GW at 900 eV": 129.1}, "error_in_%": {"Ar and Br at 400 eV": 7.7, "Ar_GW and Br_GW at 900 eV": 3.8}}, {"distance_Å": 1.1, "all_electrons_eV": 82.96, "VASP_eV": {"Ar and Br at 400 eV": 87.01, "Ar_GW and Br_GW at 900 eV": 85.06}, "error_in_%": {"Ar and Br at 400 eV": 4.9, "Ar_GW and Br_GW at 900 eV": 2.5}}, {"distance_Å": 1.2, "all_electrons_eV": 55.48, "VASP_eV": {"Ar and Br at 400 eV": 56.73, "Ar_GW and Br_GW at 900 eV": 56.17}, "error_in_%": {"Ar and Br at 400 eV": 2.2, "Ar_GW and Br_GW at 900 eV": 1.2}}, {"distance_Å": 1.3, "all_electrons_eV": 37.67, "VASP_eV": {"Ar and Br at 400 eV": 37.85, "Ar_GW and Br_GW at 900 eV": 37.72}, "error_in_%": {"Ar and Br at 400 eV": 0.5, "Ar_GW and Br_GW at 900 eV": 0.1}}, {"distance_Å": 1.4, "all_electrons_eV": 26.24, "VASP_eV": {"Ar and Br at 400 eV": 26.17, "Ar_GW and Br_GW at 900 eV": 26.12}, "error_in_%": {"Ar and Br at 400 eV": -0.3, "Ar_GW and Br_GW at 900 eV": -0.5}}, {"distance_Å": 1.5, "all_electrons_eV": 18.77, "VASP_eV": {"Ar and Br at 400 eV": 18.72, "Ar_GW and Br_GW at 900 eV": 18.67}, "error_in_%": {"Ar and Br at 400 eV": -0.3, "Ar_GW and Br_GW at 900 eV": -0.6}}, {"distance_Å": 1.6, "all_electrons_eV": 13.53, "VASP_eV": {"Ar and Br at 400 eV": 13.53, "Ar_GW and Br_GW at 900 eV": 13.47}, "error_in_%": {"Ar and Br at 400 eV": 0.0, "Ar_GW and Br_GW at 900 eV": -0.4}}, {"distance_Å": 1.8, "all_electrons_eV": 6.957, "VASP_eV": {"Ar and Br at 400 eV": 6.953, "Ar_GW and Br_GW at 900 eV": 6.922}, "error_in_%": {"Ar and Br at 400 eV": -0.1, "Ar_GW and Br_GW at 900 eV": -0.5}}, {"distance_Å": 2.0, "all_electrons_eV": 3.558, "VASP_eV": {"Ar and Br at 400 eV": 3.546, "Ar_GW and Br_GW at 900 eV": 3.53}, "error_in_%": {"Ar and Br at 400 eV": -0.4, "Ar_GW and Br_GW at 900 eV": -0.8}}, {"distance_Å": 2.2, "all_electrons_eV": 1.849, "VASP_eV": {"Ar and Br at 400 eV": 1.842, "Ar_GW and Br_GW at 900 eV": 1.834}}]}, "run_times": ["a free atom's levels in PySCF, in r²SCAN and then Hartree–Fock, to choose its frozen core, 2 runs (1 atoms): 3 to 5 s each on 16 vCPUs (AMD EPYC).", "all-electron runs of a free atom in PySCF: a search of its configurations in r²SCAN, and then LDA, PBE0, ωB97M-V, Hartree–Fock, MP2 and CCSD(T), 2 runs (1 atoms): 6 to 13 s each on 16 vCPUs (AMD EPYC, Intel Xeon).", "all-electron runs of the pair at each distance in PySCF: a search of its configurations in r²SCAN, and then LDA, PBE0, ωB97M-V, Hartree–Fock, MP2 and CCSD(T) (2 atoms): 682 s on 32 vCPUs (AMD EPYC).", "a search of the pair's configurations, in all-electron Hartree–Fock in PySCF (2 atoms): 224 s on 16 vCPUs (AMD EPYC).", "all-electron r²SCAN single points without spin in PySCF, of the pair and its atoms (2 atoms): 84 s on 16 vCPUs (Intel Xeon)."]}